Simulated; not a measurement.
{"formula": "Ca3Zn4Ge4", "space_group": "Immm", "property": "relaxed structure and formation energy", "method": {"name": "r²SCAN", "program": "dft", "known_error": "On alloys and other crystals with few anions or none in our tests, it missed measured formation enthalpies by 0.05 eV per atom and volumes by 1.5% on average. Its competing phases and elements may have used any of our builds. Put on one zero, their energies agreed within 0.13 meV per atom in nine of ten, but about one magnetic run in fifty ended in another state."}, "notes": ["A learned potential took the relaxation's first steps, and DFT finished it. No distortion of lower symmetry was looked for, except any that an order of spins or orbitals brings, so the crystal may be unstable against one.", "The hull is built from a list of measured and predicted phases of these elements, in the same method. Most of those were relaxed by a learned potential and then loosely by DFT, which in a few left the potential's cell as it was.", "The states at the Fermi level are averaged over about 0.1 eV.", "A label such as Ca1 counts that element's sites, in the structure's order.", "The formation energy is relative to fcc Ca, hcp Zn and diamond Ge."], "values": {"formation_energy_eV_per_atom": -0.509, "energy_above_hull_meV_per_atom": 9, "cohesive_energy_eV_per_atom": 3.02, "band_gap_eV": 0.0, "states_at_fermi_level_per_eV_per_atom": 0.23, "unenhanced_sommerfeld_coefficient_mJ_per_K2_per_mol_of_atoms": 0.53, "density_g_per_cm3": 4.98, "volume_Å3_per_atom": 20.39, "magnetic_order": "none", "dimensions_of_bonding": 3, "is_polar": false, "nearest_neighbours_Å": {"Zn–Ge": 2.4, "Ca–Zn": 3.18, "Ca–Ge": 3.19}, "neighbours": {"Ca1": "4 Zn at 3.18 Å and 8 Ge at 3.23 Å", "Ca2": "6 Ge (4 at 3.19 and 2 at 3.24 Å) and 8 Zn (4 at 3.26, 2 at 3.34 and 2 at 3.36 Å)", "Zn1": "4 Ge (2 at 2.57 and 2 at 2.59 Å), 4 Zn at 2.99 Å and 4 Ca (2 at 3.34 and 2 at 3.36 Å)", "Zn2": "3 Ge (2 at 2.40 and 1 at 2.43 Å) and 6 Ca (2 at 3.18 and 4 at 3.26 Å)", "Ge1": "2 Zn at 2.40 Å, 1 Ge at 2.46 Å and 6 Ca (4 at 3.23 and 2 at 3.24 Å)", "Ge2": "5 Zn (1 at 2.43, 2 at 2.57 and 2 at 2.59 Å) and 4 Ca at 3.19 Å"}, "lowest_mixture_of_other_formulas": [{"formula": "CaZnGe", "space_group": "P6_3/mmc", "share_of_atoms": 0.682, "formation_energy_eV_per_atom": -0.624, "structure_is_from": "the Materials Project"}, {"formula": "Ca2Zn6Ge3", "space_group": "P-62m", "share_of_atoms": 0.25, "formation_energy_eV_per_atom": -0.373, "structure_is_from": "OQMD"}, {"formula": "Ge", "share_of_atoms": 0.068}], "energy_above_that_mixture_meV_per_atom": 9}, "structure": {"cell": {"a": 4.233, "b": 4.215, "c": 25.147}, "sites": [["Ca", "2a", 0, 0, 0], ["Ca", "4j", 0.5, 0, 0.3533], ["Zn", "4i", 0, 0, 0.2507], ["Zn", "4j", 0.5, 0, 0.0946], ["Ge", "4i", 0, 0, 0.4511], ["Ge", "4j", 0.5, 0, 0.1911]], "relaxed_in": "r²SCAN", "before_relaxation": {"source": "a calculated one from the Open Quantum Materials Database", "space_group": "Immm", "cell": {"a": 4.245, "b": 4.252, "c": 25.424}, "sites": [["Ca", "2a", 0, 0, 0], ["Ca", "4j", 0.5, 0, 0.3538], ["Zn", "4i", 0, 0, 0.2502], ["Zn", "4j", 0.5, 0, 0.0944], ["Ge", "4i", 0, 0, 0.4513], ["Ge", "4j", 0.5, 0, 0.1907]]}}, "notes_on_the_results": {"notes": ["Another structure of this formula, one from Alexandria in space group Immm too but with its atoms arranged differently, lies 12 meV per atom above the crystal.", "No lower state came from starting with parallel spins."]}, "run_times": {"relaxation_and_ground_state": ["The learned potential PET-MAD, first guess at the structure, which DFT may not use (11 atoms): 12 s on 4 vCPUs (AMD EPYC).", "r²SCAN single point, 5 runs (11 atoms): from 7 s (144 k-points, light settings) to 23 s (144 k-points, spin-polarised, light settings) on 4 vCPUs (AMD EPYC), summing to 80 s.", "r²SCAN relaxation (11 atoms, 200 k-points, 5 steps): 9 s on 16 vCPUs (AMD EPYC).", "r²SCAN single point with band energies (11 atoms, 200 k-points, bands at 174 k-points): 14 s on 16 vCPUs (AMD EPYC).", "Together these used 12 vCPU-minutes."]}}